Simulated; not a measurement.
{"formula": "Fe3Ni2", "space_group": "P4/mmm", "property": "shifts of the vibrations at Γ with pressure", "method": {"name": "harmonic modes at Γ, from force constants by displacements in r²SCAN, in cells with 2% less and more volume, with the shape and atoms relaxed, in the same magnetic order", "program": "The DFT code, with our own scripts for the modes and their slopes", "known_error": "In our only test on a metal, Sb, the slope was nearly twice the measured one, while in 14 insulators without moments, half of 62 measured slopes, all under 10 cm⁻¹ per GPa, were met within 0.4."}, "notes": ["A Grüneisen parameter is −d ln ν/d ln V, and a slope is that times the frequency over the bulk modulus, both at zero pressure and 0 K.", "In our tests, two codes' Grüneisen parameters differed by up to 0.15 for lines above 170 cm⁻¹, and mostly by up to 0.4 for those from 90 to 150, and none under 90 was compared. For a line near 90 cm⁻¹ that pressure softens fast, they were −5.9 and −4.4.", "In our tests on 20 non-magnetic metals in r²SCAN, 1.5 times the k-points along each axis changed the highest line's Grüneisen parameter by 3% or less in 18, and by 10 and 14% in the other two.", "The k-points can move a metal's low modes far: in our tests a denser mesh raised one by half in one metal, and made a large imaginary one real in another.", "The remaining notes are on the crystal's structure and ground state.", "r²SCAN puts the magnetic metals Cr, Fe and Co too low in energy beside many of their compounds, so one that has been made can seem unstable, most of all where that element is among its competing phases.", "r²SCAN can give a metal moments that are too large, or that the real one lacks, and can choose the wrong order."], "caution": "Some of these results are doubtful; see the notes after them.", "structure": {"cell": {"a": 2.504, "c": 18.058}, "sites": [["Fe", "1a", 0, 0, 0], ["Fe", "1d", 0.5, 0.5, 0.5], ["Fe", "2g", 0, 0, 0.1965], ["Fe", "2g", 0, 0, 0.3924], ["Ni", "2h", 0.5, 0.5, 0.0981], ["Ni", "2h", 0.5, 0.5, 0.2947]], "relaxed_in": "r²SCAN", "starting_structure": "a calculated one from the Materials Project"}, "values": {"highest_mode_slope_cm-1_per_GPa": 3.2, "highest_mode_gruneisen_parameter": 1.95, "least_gruneisen_parameter_of_modes_from_50_cm-1": 1.55, "modes": [{"frequency_cm-1": 54, "symmetry": "Eg", "allowed_in": "Raman", "gruneisen_parameter": 2.3, "slope_cm-1_per_GPa": 0.7, "kinetic_energy_and_motion": "Fe 51%, Ni 49%"}, {"frequency_cm-1": 68, "symmetry": "Eu", "allowed_in": "infrared", "gruneisen_parameter": 1.8, "slope_cm-1_per_GPa": 0.7, "kinetic_energy_and_motion": "Fe 68%, Ni 32%"}, {"frequency_cm-1": 99, "symmetry": "A1g", "allowed_in": "Raman", "gruneisen_parameter": 2.3, "slope_cm-1_per_GPa": 1.2, "kinetic_energy_and_motion": "Ni 55%, Fe 45%"}, {"frequency_cm-1": 109, "symmetry": "A2u", "allowed_in": "infrared", "gruneisen_parameter": 1.8, "slope_cm-1_per_GPa": 1.0, "kinetic_energy_and_motion": "Fe 67%, Ni 33%"}, {"frequency_cm-1": 118, "symmetry": "Eu", "allowed_in": "infrared", "gruneisen_parameter": 2.0, "slope_cm-1_per_GPa": 1.3, "kinetic_energy_and_motion": "Fe 59%, Ni 41%"}, {"frequency_cm-1": 119, "symmetry": "Eg", "allowed_in": "Raman", "gruneisen_parameter": 1.8, "slope_cm-1_per_GPa": 1.2, "kinetic_energy_and_motion": "Ni 60%, Fe 40%"}, {"frequency_cm-1": 169, "symmetry": "Eg", "allowed_in": "Raman", "gruneisen_parameter": 1.8, "slope_cm-1_per_GPa": 1.6, "kinetic_energy_and_motion": "Fe 56%, Ni 44%"}, {"frequency_cm-1": 172, "symmetry": "Eu", "allowed_in": "infrared", "gruneisen_parameter": 1.55, "slope_cm-1_per_GPa": 1.4, "kinetic_energy_and_motion": "Fe 99%"}, {"frequency_cm-1": 186, "symmetry": "A1g", "allowed_in": "Raman", "gruneisen_parameter": 2.11, "slope_cm-1_per_GPa": 2.1, "kinetic_energy_and_motion": "Ni 70%, Fe 30%"}, {"frequency_cm-1": 192, "symmetry": "A2u", "allowed_in": "infrared", "gruneisen_parameter": 2.1, "slope_cm-1_per_GPa": 2.2, "kinetic_energy_and_motion": "Fe 51%, Ni 49%"}, {"frequency_cm-1": 195, "symmetry": "Eu", "allowed_in": "infrared", "gruneisen_parameter": 1.65, "slope_cm-1_per_GPa": 1.7, "kinetic_energy_and_motion": "Fe 62%, Ni 38%"}, {"frequency_cm-1": 202, "symmetry": "Eg", "allowed_in": "Raman", "gruneisen_parameter": 1.62, "slope_cm-1_per_GPa": 1.8, "kinetic_energy_and_motion": "Fe 53%, Ni 47%"}, {"frequency_cm-1": 210, "symmetry": "Eu", "allowed_in": "infrared", "gruneisen_parameter": 1.65, "slope_cm-1_per_GPa": 1.9, "kinetic_energy_and_motion": "Fe 52%, Ni 48%"}, {"frequency_cm-1": 256, "symmetry": "A1g", "allowed_in": "Raman", "gruneisen_parameter": 1.82, "slope_cm-1_per_GPa": 2.5, "kinetic_energy_and_motion": "Fe 69%, Ni 31%"}, {"frequency_cm-1": 263, "symmetry": "A2u", "allowed_in": "infrared", "gruneisen_parameter": 1.85, "slope_cm-1_per_GPa": 2.6, "kinetic_energy_and_motion": "Fe 84%, Ni 16%"}, {"frequency_cm-1": 292, "symmetry": "A2u", "allowed_in": "infrared", "gruneisen_parameter": 2.11, "slope_cm-1_per_GPa": 3.3, "kinetic_energy_and_motion": "Fe 81%, Ni 19%"}, {"frequency_cm-1": 293, "symmetry": "A1g", "allowed_in": "Raman", "gruneisen_parameter": 1.89, "slope_cm-1_per_GPa": 3.0, "kinetic_energy_and_motion": "Fe 55%, Ni 45%"}, {"frequency_cm-1": 304, "symmetry": "A2u", "allowed_in": "infrared", "gruneisen_parameter": 1.95, "slope_cm-1_per_GPa": 3.2, "kinetic_energy_and_motion": "Fe 58%, Ni 42%"}], "bulk_modulus_GPa": 187, "percent_change_of_axes_for_1_percent_of_volume": {"a": 0.38, "c": 0.24}}, "measured": ["Measured on Fe0.60Ni0.40 (alloy, Fm-3m): bulk modulus 129 GPa (paramagnetic-state modulus)."], "ground_state": {"method": "r²SCAN", "program": "dft", "energy_above_hull_meV_per_atom": 18, "magnetic_order": "ferromagnetic"}, "notes_on_the_results": {"notes": ["If it's really a metal, free electrons largely hide the infrared lines.", "Its harmonic spectrum, by frozen waves, has a mode of 20i cm⁻¹ at X, so the crystal may distort at 0 K, and all of this is for the undistorted structure. r²SCAN can invent an imaginary mode in a magnetic metal: in our test it gave a stable ferromagnet (hcp Co) a large one, in two programs."]}, "run_times": {"this_property": ["r²SCAN relaxation in a fixed cell, 7 runs (10 atoms, 784 k-points, spin-polarised): from 17 s (1 step) to 34 s (3 steps) on 16 vCPUs (AMD EPYC), summing to 2.9 min.", "r²SCAN finite-difference Γ-point phonons with their ground state, 3 runs (10 atoms, 784 k-points, spin-polarised): 8.4 to 9.8 min each on 16 vCPUs (AMD EPYC), summing to 27 min.", "Together these used 8.1 vCPU-hours."]}}